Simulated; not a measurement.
{"formula": "Mg5Zr", "space_group": "C2/m", "property": "Bader charges", "method": {"name": "r²SCAN, with Bader's analysis of the density", "program": "our DFT code", "known_error": "In our tests on over 100 crystals, our DFT code's and VASP's mean charges of an element differed by 0.01 e in the median, and by about 0.3 e at most, in perchlorates, where our DFT code's match a calculation with all the electrons."}, "notes": ["Sites are numbered by element in the order of the structure's list, and are given only where an element's atoms differ by 0.05 e or more.", "A Bader charge is not an oxidation state: in a salt it's usually smaller, and in an alloy it also counts how the atoms share the space.", "Our own script averages the atoms' charges, and gives any maximum of the density on a bond between two like atoms of a non-metal or metalloid to those atoms.", "Electrons between the atoms, as in an electride, count as an atom's unless the density has a maximum there."], "caution": "The crystal's structure or ground state is in some doubt; see the notes after the results.", "values": {"mean_charges_e": {"Mg": 0.72, "Zr": -3.6}, "charges_of_unlike_sites_e": {"Mg1": 0.97, "Mg2": 0.55, "Mg3": 0.76}, "mean_basin_volumes_Å3": {"Mg": 14.9, "Zr": 60.1}}, "structure": {"cell": {"a": 13.819, "b": 3.109, "c": 6.418, "beta": 102.88}, "sites": [["Mg", "2a", 0, 0, 0], ["Mg", "4i", 0.3329, 0, 0.1691], ["Mg", "4i", 0.3338, 0, 0.6649], ["Zr", "2c", 0, 0, 0.5]], "relaxed_in": "r²SCAN", "starting_structure": "a calculated one from the Alexandria database"}, "ground_state": {"method": "r²SCAN", "program": "our DFT code", "energy_above_hull_meV_per_atom": 42, "magnetic_order": "none"}, "notes_on_the_results": {"notes": ["The remaining notes are on the crystal's structure and ground state.", "Another structure of this formula, one from Alexandria in space group P4/mmm, lies 24 meV per atom below the crystal."]}, "run_times": {"this_property": ["Our DFT code, r²SCAN single point with Bader charges (6 atoms, 756 k-points): 59 s on 4 vCPUs (Intel Xeon)."]}}